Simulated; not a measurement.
{"formula": "AgCu4(PO4)3", "space_group": "C2/c", "property": "effective masses", "method": {"name": "r²SCAN without spin–orbit coupling or phonons, as the bare bands' conductivity masses, averaged over each edge's carriers at 300 K", "program": "The DFT code and BoltzTraP2 26.3.1"}, "notes": ["A carrier's mass is the harmonic mean over directions.", "The distance to the next band is the least at one k-point, among the states within 0.1 eV of the edge.", "The moments are held in their order, which a real crystal may have lost at 300 K. Another order, even of nearly the same energy, can halve or double a heavy mass.", "Values are capped at 50 mₑ. A heavier mass is only rough, and the interpolation's noise can make it far too light.", "The remaining notes are on the crystal's structure and ground state.", "r²SCAN binds monovalent Cu in oxides too weakly against divalent Cu and the metal, by about 0.1 eV for each Cu atom in our test against measurement. So it makes Cu₂O unstable against CuO and Cu, though the real one is stable.", "r²SCAN can choose the wrong magnetic order, or give one to a crystal that really has none."], "caution": "Some of these results are doubtful; see the notes after them.", "structure": {"cell": {"a": 12.06, "b": 12.065, "c": 7.193, "beta": 120.03}, "sites": [["Ag", "4e", 0, 0.0166, 0.25], ["Cu", "4e", 0, 0.4941, 0.25], ["Cu", "4e", 0, 0.7377, 0.25], ["Cu", "8f", 0.2253, 0.1623, 0.6512], ["P", "4e", 0, 0.2778, 0.25], ["P", "8f", 0.2326, 0.1138, 0.1152], ["O", "8f", 0.047, 0.2076, 0.4512], ["O", "8f", 0.098, 0.3672, 0.2572], ["O", "8f", 0.1242, 0.389, 0.8371], ["O", "8f", 0.148, 0.1615, 0.8867], ["O", "8f", 0.1859, 0.0039, 0.6181], ["O", "8f", 0.2278, 0.1836, 0.2877]], "relaxed_in": "r²SCAN", "starting_structure": "a guess, made by putting other elements into another crystal's structure, and relaxing or resizing it with learned potentials"}, "values": {"electron_mass_mₑ": 19, "electron_masses_by_direction_mₑ": {"at 5° from the normal to the bc plane": 6.7, "at 5° from c": "over 50", "along b": "over 50"}, "electron_density_of_states_mass_mₑ": 9.8, "effective_density_of_conduction_states_at_300_K_per_cm3": 7.7e+20, "distance_to_the_next_conduction_band_of_its_spin_eV": 0.0, "hole_mass_mₑ": "over 50", "hole_masses_by_direction_mₑ": {"at 4° from the normal to the ab plane": 37, "at 4° from a": "over 50", "along b": "over 50"}, "hole_density_of_states_mass_mₑ": 21, "effective_density_of_valence_states_at_300_K_per_cm3": 2.4e+21, "distance_to_the_next_valence_band_of_its_spin_eV": 0.0}, "ground_state": {"method": "r²SCAN", "program": "dft", "energy_above_hull_meV_per_atom": 10, "magnetic_order": "antiferromagnetic"}, "notes_on_the_results": {"notes": ["Electrons: 6.74 mₑ at 5° from the normal to the bc plane, 120 at 5° from c and 250 along b, with a harmonic mean of 18.7. Their density-of-states mass, with all bands and valleys, is 9.84 mₑ. At the edge's own wavevector, the next band of its spin lies 0.15 eV higher. Among the states within 0.1 eV of the edge, that vertical distance falls to zero.", "Holes: 36.9 mₑ at 4° from the normal to the ab plane, 87 at 4° from a and 160 along b, with a harmonic mean of 67. Their density-of-states mass, with all bands and valleys, is 21.0 mₑ. At the edge's own wavevector, the next band of its spin lies 0.03 eV lower. Among the states within 0.1 eV of the edge, that vertical distance falls to zero.", "The gap of these bands, 1.08 eV, is well under HSE06's, 3.14, but HSE06 can overstate the gaps of such compounds, so either may be the nearer.", "The magnetic cell is twice as large as the crystal's primitive cell. That folds the bands, so the next band can be the same one, brought from another wavevector.", "A check of the slopes at some points suggests that the interpolation makes the holes about 9% too heavy.", "The remaining notes are on the crystal's structure and ground state.", "Without a U, the gap in r²SCAN of a compound with moments on an open d shell can be several times too narrow."], "on_the_method": {"known_error": "We have no test on magnets or on bands as narrow as its electrons' and holes', whose masses depend strongly on the functional, and whose real carriers often hop as small polarons."}}, "run_times": {"this_property": ["r²SCAN single point with band energies, 10 runs (80 atoms, 48 k-points, spin-polarised): from 85 s (bands at 24 k-points) to 5.3 min (bands at 108 k-points) on 16 vCPUs (AMD EPYC), summing to 41 min.", "BoltzTraP2, band interpolation and Boltzmann transport (80 atoms, 42 bands, 218 irreducible k-points): 11 s on 4 vCPUs (AMD EPYC).", "Together these used 11 vCPU-hours."]}}